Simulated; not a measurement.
{"formula": "NaHgPO4", "space_group": "Cmcm", "property": "lattice thermal conductivity", "of": {"temperature_K": 600}, "method": {"name": "the phonons' Boltzmann equation with three-phonon, four-phonon and isotope scattering, and wave-like tunnelling between branches, on forces from r²SCAN", "program": "The DFT code, phono3py 4.13 and FourPhonon 1.3, with our own scripts for the force constants", "known_error": "In our tests near 300 K, some in PBEsol, crystals that were too anharmonic for this method or had imaginary modes came out at 0.3 to 4 times the measured value."}, "notes": ["The crystal is taken as perfectly ordered, and any mixing of its elements on one kind of site, as in a solid solution, would usually lower the conductivity, and greatly if their masses differ widely.", "An element's sites are numbered in the order in which the structure lists them.", "Wavevectors q are in the reciprocal axes of the conventional cell. After ≡ comes the shortest equivalent one.", "The values leave out spin–orbit coupling.", "The remaining notes are on the crystal's structure and ground state.", "The gap in r²SCAN is typically 20 to 30% too narrow, by our tests."], "caution": "Some of these results are doubtful; see the notes after them.", "values": {"conductivity_W_per_m_K": null}, "structure": {"cell": {"a": 5.858, "b": 9.394, "c": 6.464}, "sites": [["Na", "4a", 0, 0, 0], ["Hg", "4c", 0, 0.3059, 0.25], ["P", "4c", 0, 0.6391, 0.25], ["O", "8f", 0, 0.254, 0.5645], ["O", "8g", 0.2151, 0.5468, 0.25]], "relaxed_in": "r²SCAN", "starting_structure": "a calculated one from the Materials Project"}, "ground_state": {"method": "r²SCAN", "program": "dft", "energy_above_hull_meV_per_atom": 0, "magnetic_order": "none"}, "notes_on_the_results": {"notes": ["The conductivity isn't settled, since the calculation gives its phonons a mean width of 11.1% of their frequencies, which is too wide for the method, whose limit is 8%. That width may be the method's error, since the crystal has stiff bonds, with phonons up to 1120 cm⁻¹, and where such bonds swing, as in a molecular ion, this method can overstate four-phonon scattering. Without four-phonon scattering, whose calculated rates are unsure once they are so high, the mean width would be 5.1%. The fitted force constants give no imaginary phonon.", "The solution itself came to 1.59 W/(m K), as a mean over directions. That and the figures below may be far off, and count as no values. In our tests, crystals that were too anharmonic mostly came out at 0.4 to 0.9 times their measured conductivities, but CuI at 4 times. The force constants were fitted to the forces in 100 randomly displaced supercells, with Born charges found by perturbation theory with r²SCAN.", "By direction, the solution came to 0.92 W/(m K) along a, 0.76 along b and 3.09 along c.", "The heat capacity is 2.91 MJ/(m³ K). In displacements as large as classical thermal motion's, the cubic forces are 21% of the harmonic ones. The strongest bonds set that figure, which says little of a loosely held atom. Over all the modes, most of which carry little heat, the phonons' widths are on average 11.1% of their frequencies, and would be 5.1% without four-phonon scattering. Four-phonon collisions make 35% of the scattering of those that carry the heat.", "Half of the heat is carried by phonons below 60 cm⁻¹, and nine tenths below 374, in a spectrum that reaches 1120 and whose widest gap runs from 626 to 909. Half is carried by free paths of over 4.4 nm, in modes that hold 1.9% of the heat capacity. Half is carried by phonons that are faster than 3.2 km/s, and half by those that live longer than 1.6 ps. These medians follow whichever modes still carry the heat, so more scattering can raise them. Those figures are of the mean over directions. In the worst one, half of the heat is carried by modes that hold 0.36% of the heat capacity, and the carriers' velocities have a median component that way of 1.4 km/s, and their lifetimes a median of 2.9 ps. In the best, those are 1.4%, 3.6 km/s and 1.5 ps.", "By frequency, in steps of 50 cm⁻¹ from zero, the shares of the heat are 21, 52, 7, 5, 1, 0, 1, 6, 2 and 0%, with 5% above 500. By branch, counted from the lowest at each wavevector, the first 6 carry 8, 9, 12, 22, 13 and 9%, and the other 36 together 27%.", "These are the 8 modes with the largest shares of the heat on this mesh of 630 wavevectors, each with its number of equivalent wavevectors, its frequency, speed and lifetime, and their joint share: branch 4 at q = (0, 0, 1/7), ×2, 51 cm⁻¹, 6.7 km/s, 6.5 ps, 3.8%; branch 4 at q = (1/9, 1/5, 1/7), ×8, 57 cm⁻¹, 5.6 km/s, 1.9 ps, 2.2%; branch 4 at q = (0, 1/5, 1/7), ×4, 55 cm⁻¹, 6.1 km/s, 2.6 ps, 2.1%; branch 4 at q = (1/9, 0, 1/7), ×4, 53 cm⁻¹, 6.1 km/s, 2.4 ps, 1.9%; branch 3 at q = (1/9, 0, 0), ×2, 26 cm⁻¹, 3.7 km/s, 13 ps, 1.8%; branch 1 at q = (0, 0, 1/7), ×2, 15 cm⁻¹, 2.2 km/s, 18 ps, 1.1%; branch 3 at q = (1/9, 4/5, 1/7), ×8, 55 cm⁻¹, 4.4 km/s, 1.8 ps, 1.0%; branch 2 at q = (0, 1/5, 0), ×2, 14 cm⁻¹, 1.9 km/s, 21 ps, 1.0%. The modes nearest Γ also stand for the longer waves that the mesh misses, so their shares, and those of the lowest frequencies, depend on the mesh. The four-phonon rates are sampled at random, so the lifetime and share of a mode that is scattered mostly that way can be far off.", "It would be 56% higher without four-phonon scattering, the same with one isotope of each element, and the same by relaxation times. Tunnelling between modes gives 28% of it, or 0.45 W/(m K), which is left out of the shares of the heat above. Our own correction for the longest sound waves, which phono3py's mesh samples poorly, gives 6% of the conductivity. In grains of 100 nm, whose walls scatter every phonon, it is 1.50 W/(m K), or 94% as much. That includes 0.45 W/(m K) of tunnelling, which was calculated again with the walls' scattering added to the modes' widths. Of the heat in those grains, tunnelling aside, half is carried below 63 cm⁻¹ and nine tenths below 375, and the lowest three branches carry 28%. With tunnelling, the conductivity within such a grain is 0.86 W/(m K) along a, 0.72 along b and 2.91 along c. Tunnelling isn't calculated again for the mean values without four-phonon scattering and with one isotope of each element, but is held at 0.45 W/(m K).", "By the fitted force constants, the lowest optical mode at Γ is 42 cm⁻¹, moving the atoms mostly along c, with 83% of its kinetic energy on Hg and 13% on O (13% on O1); and the lowest mode of the waves that double the cell, at the zone-boundary point q = (1, 0, 0) ≡ (0, 1, 0), is 31 cm⁻¹, moving the atoms mostly along c, with 79% of its kinetic energy on Hg and 13% on O (12% on O1). Under 40 cm⁻¹ the fit can be off by tens of cm⁻¹, and can hide a weak instability. A mode can be low because its atoms are heavy, so these shares needn't show which atom is held most loosely.", "At 600 K its phonons are strongly damped. Heat then also shifts their frequencies, which is left out, and can change the value by a third or more. The widths and the four-phonon share may be too high, and the conductivity too low, since the crystal has stiff bonds, with phonons up to 1120 cm⁻¹, and where such bonds swing, as in a molecular ion, this method can overstate four-phonon scattering.", "A separate calculation of its harmonic spectrum, by frozen waves, found no imaginary mode at its own wavevectors."]}, "run_times": {"this_property": ["Drawing of randomly displaced supercells: 2 s on 4 vCPUs (AMD EPYC).", "r²SCAN single point, 54 runs: from 14 s (42 atoms, 6 k-points) to 34 s (42 atoms, 12 k-points) on 4 vCPUs, summing to 21 min.", "r²SCAN single point, 50 runs: from 9 s (56 atoms, 2×2×2 k-mesh) to 16 s (70 atoms, 6 k-points) on 16 vCPUs (AMD EPYC), summing to 11 min.", "r²SCAN DFPT permittivity and Born charges with their ground state (14 atoms, 96 k-points, further k-points of its own for the field's response): 15 s on 16 vCPUs (AMD EPYC).", "phono3py and FourPhonon, phonon Boltzmann transport with three-phonon scattering and randomly sampled four-phonon processes, after a fit of force constants to given forces (14 atoms, 630 three-phonon q-points): 4.4 min on 16 vCPUs (Intel Xeon).", "Together these used 5.4 vCPU-hours."]}}